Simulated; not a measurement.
{"formula": "LaAs", "space_group": "Fm-3m", "property": "Bader charges", "method": {"name": "r²SCAN+rVV10, with Bader's analysis of the density", "program": "our DFT code", "known_error": "In our tests on over 100 crystals, our DFT code's and VASP's mean charges of an element differed by 0.01 e in the median, and by about 0.3 e at most, in perchlorates, where our DFT code's match a calculation with all the electrons."}, "notes": ["A Bader charge is not an oxidation state: in a salt it's usually smaller, and in an alloy it also counts how the atoms share the space.", "Our own script averages the atoms' charges, and gives any maximum of the density on a bond between two like atoms of a non-metal or metalloid to those atoms.", "Electrons between the atoms, as in an electride, count as an atom's unless the density has a maximum there."], "caution": "The crystal's structure or ground state is in some doubt; see the notes after the results.", "structure": {"cell": {"a": 6.176}, "sites": [["La", "4a", 0, 0, 0], ["As", "4b", 0.5, 0.5, 0.5]], "relaxed_in": "r²SCAN+rVV10", "starting_structure": "a measured one from the Crystallography Open Database"}, "values": {"mean_charges_e": {"La": 1.68, "As": -1.68}, "mean_basin_volumes_Å3": {"La": 23.0, "As": 35.9}}, "ground_state": {"method": "r²SCAN+rVV10", "program": "our DFT code", "energy_above_hull_meV_per_atom": 0, "magnetic_order": "none"}, "notes_on_the_results": {"notes": ["The remaining notes are on the crystal's structure and ground state.", "The ground state's bands, in r²SCAN+rVV10, touch or overlap only slightly, and that functional can close a real gap."]}, "run_times": {"this_property": ["Our DFT code, r²SCAN+rVV10 single point with Bader charges (2 atoms, 15×15×15 k-mesh): 4 s on 4 vCPUs (Intel Xeon)."]}}